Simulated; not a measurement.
{"formula": "CaZrO3", "space_group": "Pnma", "property": "the elastic constants, and the bulk, shear and Young's moduli", "method": {"name": "small strains, starting from the crystal as relaxed in LAK", "program": "VASP 6.6.1", "run_in": "LAK", "as_run": ["VASP strained the relaxed crystal, in LAK."], "in_general": "The cell is strained slightly along each independent direction, its atoms are relaxed, and the elastic constants are read from the stresses, in the ground state's own method and magnetic order. The moduli are Hill's means for a dense polycrystal at 0 K. They say how a perfect crystal gives at first, and nothing of when it yields or breaks. Our DFT code, VASP or ABINIT gives the forces and stresses, and our own scripts fit the constants to them. Outside our DFT code they also relax the atoms, and they correct VASP's stress for its cutoff."}, "notes": ["VASP strained the relaxed crystal, in LAK."], "caution": "Some of these results are doubtful; see the notes after them.", "values": {"bulk_modulus_in_GPa": null, "shear_modulus_in_GPa": null, "Young's_modulus_in_GPa": null}, "structure": {"cell": {"a": 5.809, "b": 8.066, "c": 5.612}, "sites": [["Ca", "4c", 0.0519, 0.25, 0.4862], ["Zr", "4a", 0, 0, 0], ["O", "4c", 0.4573, 0.25, 0.6094], ["O", "8d", 0.2002, 0.5581, 0.6975]], "relaxed_in": "LAK", "starting_structure": "a measured one from the Crystallography Open Database"}, "notes_on_the_results": {"notes": ["Stiffness: no reliable result. Two cells with opposite strains lie on average 0.08 meV per atom lower than they would if their stress were linear in the strain, so the stresses give no reliable elastic constants. That happens where the atoms are about to shift off their places, and any strain of that kind tips them.", "A linear fit to the stresses all the same gives, in GPa, C₁₁ = 307, C₁₂ = 91.0, C₁₃ = 115, C₂₂ = 286, C₂₃ = 89.0, C₃₃ = 268, C₄₄ = 82.8, C₅₅ = 94.3, C₆₆ = 94.7 (atoms relaxed under strains of about 1%, x along a and y in the plane of a and b). Hill's mean of those gives a bulk modulus of 161 GPa and a shear modulus of 91.8 GPa. These numbers may be far off, and don't count as results."]}, "run_times": {"this_calculation": ["The learned potential PET-OMat, finite-difference Hessian to precondition DFT's relaxation, 7 runs (20 atoms): 8 to 12 s each on 4 vCPUs (Intel Xeon), summing to 64 s.", "VASP, LAK relaxation in a fixed cell for the elastic constants, 7 runs (20 atoms, 72 k-points): from 5.8 min (2 steps) to 9.9 min (3 steps) on 16 vCPUs (AMD EPYC), summing to 54 min.", "Together these used 15 vCPU-hours."]}}